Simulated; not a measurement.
{"formula": "HfSnSe4", "space_group": "C2/m", "property": "relaxed structure and formation energy", "method": {"name": "r²SCAN+rVV10", "program": "dft", "known_error": "On layered crystals in our tests, it missed measured formation enthalpies by 0.08 eV per atom and volumes by 1.9% on average. Its competing phases and elements may have used any of our builds. Put on one zero, their energies agreed within 0.13 meV per atom in nine of ten, but about one magnetic run in fifty ended in another state."}, "notes": ["A learned potential took the relaxation's first steps, and DFT finished it. No distortion of lower symmetry was looked for, except any that an order of spins or orbitals brings, so the crystal may be unstable against one.", "The values with spin–orbit coupling rest on a further run, with no atom moved. All the others leave it out.", "The hull is built from a list of measured and predicted phases of these elements, in the same method. Most of those were relaxed by a learned potential and then loosely by DFT, which in a few left the potential's cell as it was.", "In our tests the cohesive energies of 22 transition metals missed by 0.4 eV per atom on average, and a compound carries its elements' errors in proportion.", "A label such as Se1 counts that element's sites, in the structure's order.", "The formation energy is relative to hcp Hf, grey Sn and trigonal Se.", "Our list of phases has no other structure of this formula, so none was compared."], "caution": "Some of these results are doubtful; see the notes after them.", "structure": {"cell": {"a": 12.733, "b": 3.778, "c": 6.645, "beta": 98.77}, "sites": [["Hf", "2a", 0, 0, 0], ["Sn", "2d", 0, 0.5, 0.5], ["Se", "4i", 0.1245, 0, 0.3702], ["Se", "4i", 0.3756, 0, 0.1219]], "relaxed_in": "r²SCAN+rVV10", "before_relaxation": {"source": "a calculated one from the Alexandria database", "space_group": "C2/m", "cell": {"a": 14.049, "b": 3.77, "c": 6.758, "beta": 97.79}, "sites": [["Hf", "2a", 0, 0, 0], ["Sn", "2d", 0, 0.5, 0.5], ["Se", "4i", 0.114, 0, 0.3596], ["Se", "4i", 0.3856, 0, 0.125]]}}, "values": {"formation_energy_eV_per_atom": -0.935, "energy_above_hull_meV_per_atom": 60, "cohesive_energy_eV_per_atom": 4.43, "band_gap_eV": 0.0, "states_at_fermi_level_per_eV_per_atom": 0.12, "unenhanced_sommerfeld_coefficient_mJ_per_K2_per_mol_of_atoms": 0.28, "density_g_per_cm3": 6.45, "volume_Å3_per_atom": 26.33, "magnetic_order": "none", "formation_energy_with_spin_orbit_eV_per_atom": -0.933, "band_gap_with_spin_orbit_eV": 0.0, "states_at_fermi_level_with_spin_orbit_per_eV_per_atom": 0.14, "dimensions_of_bonding": 2, "is_polar": false, "nearest_neighbours_Å": {"Hf–Se": 2.67, "Sn–Se": 2.69}, "neighbours": {"Hf": "6 Se (4 at 2.67 and 2 at 2.72 Å) [HfSe₆ octahedron]", "Sn": "6 Se (4 at 2.69 and 2 at 2.76 Å) [SnSe₆ octahedron]", "Se1": "2 Sn at 2.69 Å and 1 Hf at 2.72 Å", "Se2": "2 Hf at 2.67 Å and 1 Sn at 2.76 Å"}, "shortest_distances_of_other_pairs_Å": {"Hf–Hf": 3.78, "Sn–Sn": 3.78, "Hf–Sn": 3.82}, "lowest_mixture_of_other_formulas": [{"formula": "HfSe2", "space_group": "P-3m1", "share_of_atoms": 0.5, "formation_energy_eV_per_atom": -1.545, "structure_is_from": "the Materials Project"}, {"formula": "SnSe2", "space_group": "P-3m1", "share_of_atoms": 0.5, "formation_energy_eV_per_atom": -0.443, "structure_is_from": "the Materials Project"}], "energy_above_that_mixture_meV_per_atom": 60}, "notes_on_the_results": {"notes": ["The states at the Fermi level are averaged over about 0.1 eV. Its bands overlap so little that this average may be what gives it most of them, so they and the Sommerfeld coefficient are only rough.", "Through its 6 Se, Hf shares edges with 2 Hf and 4 Sn. Through its 6 Se, Sn shares edges with 4 Hf and 2 Sn.", "The strongest bonds, judged by their lengths, form layers, and the shortest contact between those is Se–Se at 3.81 Å.", "No lower state came from starting with parallel spins.", "It has no gap, as the valence and conduction bands overlap, by at least 0.07 eV.", "With spin–orbit coupling it has no gap, as the valence and conduction bands overlap by at least 0.21 eV. Without it there is none, as they overlap by at least 0.07 eV. The two overlaps come from different k-points, so a change in them needn't all be the coupling's.", "Its bands, in r²SCAN+rVV10, touch or overlap only slightly, and that functional can close a real gap."]}, "run_times": {"relaxation_and_ground_state": ["The learned potential PET-MAD, first guess at the structure, which DFT may not use (6 atoms): 9 s on 4 vCPUs (AMD EPYC).", "r²SCAN+rVV10 single point, 2 runs (6 atoms): 11 s (60 k-points, spin-polarised) and 12 s (225 k-points, light settings) on 4 vCPUs (AMD EPYC).", "r²SCAN+rVV10 single point, 2 runs (6 atoms, 225 k-points, spin-polarised, light settings): 7 s each on 16 vCPUs (AMD EPYC).", "r²SCAN+rVV10 relaxation, 2 runs (6 atoms): 16 s (240 k-points, 8 steps) and 20 s (588 k-points, 4 steps) on 16 vCPUs (AMD EPYC).", "r²SCAN+rVV10 single point with band energies, 2 runs (6 atoms, 270 k-points): 11 s (bands at 424 k-points) and 20 s (bands at 1,334 k-points) on 16 vCPUs (AMD EPYC).", "r²SCAN+rVV10 single point with band energies (6 atoms, 270 k-points, bands at 28 k-points): 15 s on 4 vCPUs (AMD EPYC).", "r²SCAN+rVV10 single point with density of states (6 atoms, 128 k-points, 1,024-point k-mesh for the density of states): 9 s on 16 vCPUs (AMD EPYC).", "r²SCAN+rVV10+SOC single point with density of states (6 atoms, 128 k-points, 1,024-point k-mesh for the density of states): 31 s on 16 vCPUs (AMD EPYC).", "r²SCAN+rVV10+SOC single point with band energies (6 atoms, 128 k-points, bands at 12 k-points): 14 s on 16 vCPUs (AMD EPYC).", "Together these used 39 vCPU-minutes."]}}